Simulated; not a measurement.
{"material": "ZnO/Mg₀.₁₂₅Cd₀.₀₆₂₅Zn₀.₈₁₂₅O on ZnO(10−10)", "family": "junctions of wurtzite nitrides and oxides", "design": {"substrate": "ZnO", "face": "10-10", "first": "ZnO", "second": "Mg0.125Cd0.0625Zn0.8125O"}, "junction": "ZnO/Mg₀.₁₂₅Cd₀.₀₆₂₅Zn₀.₈₁₂₅O on ZnO(10−10)", "substrate": "ZnO", "face": "10-10", "method": "VASP. Each layer is strained to the substrate's lattice and relaxed in r²SCAN+rVV10. Its band edges are HSE06's, plus the shift that spin–orbit coupling gives the valence edge in r²SCAN. A superlattice of the two, relaxed in r²SCAN, lines them up. An alloy's conduction edge is the centre of its lowest unfolded valley.", "check_against_measurements": {"summary": "Against ten measured wurtzite junctions, all with GaN or ZnO as one side, changes in the barrier for holes were worse than predicting none. That comes from ScAlN on GaN, which missed a second-hand value (Jin et al., 2020, as quoted by Lonergan et al., 2026) by 0.79 eV. Our DFT code gives the same barrier within 0.01, and the cause is unchecked. Scandium was left out of these rules after that was seen. The other nine missed by 0.07 on average, where their measured barriers average only 0.11 and none is over 0.25, so they miss the bar too. Of four barriers for electrons, two came out at about half the measured value, and one at over twice it. Larger barriers are unchecked, and the gaps weren't scored.", "properties": {"barrier for electrons": {"bar": "missed, with only four measured junctions against the six needed, which were 0.18 eV off on barriers that average 0.33", "least_change_taken_as_resolved": "0.35 eV"}, "barrier for holes": {"bar": "missed, with an error in a change of 0.25 eV, or 0.09 without one junction with scandium, where predicting no change has 0.17 and the bar is half of that", "least_change_taken_as_resolved": "0.35 eV"}}, "failed": {"barrier for holes, counting one junction with scandium, which was then left out of the family": "an error in a change of 0.25 eV, against a bar of 0.09 and 0.17 for predicting no change"}}, "limits": "The atoms are at rest and the interfaces abrupt. Each layer is taken as coherent and uniform, whether or not it could be grown so. This method's gaps are mostly too small, by up to about 0.3 eV in cubic III–V compounds, 0.5 in cubic II–VI ones and 0.9 in ZnO, so it can close a narrow gap that is really open. An alloy's small cell can split its top valence bands without any strain, which lifts its valence edge. The small cell also mixes the valleys, so the conduction edge can lie 0.3 eV above the cell's lowest level, and is then uncertain by about 0.1.", "definition": "A barrier is the step in energy that a carrier meets in passing from the first layer into the second, as the mean of the superlattice's two interfaces. For electrons it is the second layer's conduction edge less the first's, and for holes the first layer's valence edge less the second's.", "barriers_eV": {"HSE06": {"electrons": 0.012, "holes": 0.057}, "HSE06 with spin–orbit coupling": {"electrons": 0.012, "holes": 0.067}}, "alignment_as_calculated": "of type I, with both carriers in the first layer, though its smaller barrier is near enough to zero for the method's error to change the type", "first_layer": {"material": "ZnO", "cell": "four atoms", "unstrained_a_by_Vegards_law_A": 3.228, "mean_strain_in_plane_percent": 0.0, "strain_along_growth_axis_percent": 0.02, "mean_tensile_stress_in_plane_GPa": 0.0, "mean_bond_lengths_A": {"Zn–O": 1.97}, "band_gap_eV": {"HSE06": 2.49, "HSE06 with spin–orbit coupling": 2.471}, "HSE06_valleys_above_conduction_edge_eV": {"Γ": [-0.0], "U": [4.82, 4.82, 4.82], "M": [5.34, 5.34, 5.34], "K": [6.86]}, "r2SCAN_splitting_of_top_two_valence_bands_eV": 0.036, "structure_before_relaxing": {"cell_A": [[5.214, 0.0, 0.0], [0.0, 3.228, 0.0], [0.0, -1.614, 2.796]], "symbols": ["Zn", "O", "Zn", "O"], "positions_A": [[1.304, 0.0, 1.864], [3.259, 0.0, 1.864], [3.91, 1.614, 0.932], [0.652, 1.614, 0.932]]}, "structure_after_relaxing": {"cell_A": [[5.214, 0.0, 0.0], [0.0, 3.228, 0.0], [0.0, -1.614, 2.796]], "symbols": ["Zn", "O", "Zn", "O"], "positions_A": [[1.293, 0.0, 1.864], [3.269, -0.0, 1.864], [3.9, 1.614, 0.932], [0.662, 1.614, 0.932]]}}, "second_layer": {"material": "Mg0.125Cd0.0625Zn0.8125O", "cell": "one special quasirandom structure of 32 atoms", "unstrained_a_by_Vegards_law_A": 3.252, "mean_strain_in_plane_percent": -0.72, "strain_along_growth_axis_percent": 0.86, "mean_tensile_stress_in_plane_GPa": -1.0, "mean_bond_lengths_A": {"Cd–O": 2.153, "Mg–O": 1.959, "Zn–O": 1.973}, "band_gap_eV": {"HSE06": 2.559, "HSE06 with spin–orbit coupling": 2.55}, "HSE06_valleys_above_conduction_edge_eV": {"Γ": [0.0], "U": [4.67, 4.69, 4.67], "M": [5.13, 5.2, 5.09], "K": [6.53]}, "r2SCAN_splitting_of_top_two_valence_bands_by_strain_and_the_cells_low_symmetry_eV": 0.044, "structure_before_relaxing": {"cell_A": [[10.428, 0.0, 0.0], [0.0, 6.456, 0.0], [0.0, -3.228, 5.657]], "symbols": ["Mg", "O", "Zn", "O", "Zn", "O", "Mg", "O", "Zn", "O", "Zn", "O", "Zn", "O", "Zn", "O", "Zn", "O", "Zn", "O", "Zn", "O", "Zn", "O", "Zn", "O", "Zn", "O", "Cd", "O", "Zn", "O"], "positions_A": [[1.304, 0.0, 1.886], [3.259, 0.0, 1.886], [3.91, 1.614, 0.943], [0.652, 1.614, 0.943], [1.304, -1.614, 4.714], [3.259, -1.614, 4.714], [3.91, 0.0, 3.771], [0.652, 0.0, 3.771], [1.304, 3.228, 1.886], [3.259, 3.228, 1.886], [3.91, 4.842, 0.943], [0.652, 4.842, 0.943], [1.304, 1.614, 4.714], [3.259, 1.614, 4.714], [3.91, 3.228, 3.771], [0.652, 3.228, 3.771], [6.518, 0.0, 1.886], [8.473, 0.0, 1.886], [9.124, 1.614, 0.943], [5.866, 1.614, 0.943], [6.518, -1.614, 4.714], [8.473, -1.614, 4.714], [9.124, 0.0, 3.771], [5.866, 0.0, 3.771], [6.518, 3.228, 1.886], [8.473, 3.228, 1.886], [9.124, 4.842, 0.943], [5.866, 4.842, 0.943], [6.518, 1.614, 4.714], [8.473, 1.614, 4.714], [9.124, 3.228, 3.771], [5.866, 3.228, 3.771]]}, "structure_after_relaxing": {"cell_A": [[10.428, 0.0, 0.0], [0.0, 6.456, 0.0], [0.0, -3.228, 5.681]], "symbols": ["Mg", "O", "Zn", "O", "Zn", "O", "Mg", "O", "Zn", "O", "Zn", "O", "Zn", "O", "Zn", "O", "Zn", "O", "Zn", "O", "Zn", "O", "Zn", "O", "Zn", "O", "Zn", "O", "Cd", "O", "Zn", "O"], "positions_A": [[1.27, 0.008, 1.881], [3.225, 0.013, 1.906], [3.905, 1.59, 0.946], [0.633, 1.607, 0.94], [1.291, -1.611, 4.767], [3.259, -1.612, 4.764], [3.843, -0.025, 3.769], [0.718, -0.014, 3.76], [1.293, 3.211, 1.88], [3.26, 3.205, 1.892], [3.835, 4.855, 0.956], [0.704, 4.843, 0.949], [1.279, 1.61, 4.742], [3.276, 1.596, 4.74], [3.831, 3.233, 3.785], [0.709, 3.239, 3.768], [6.511, 0.005, 1.913], [8.502, -0.001, 1.91], [9.086, 1.626, 0.936], [5.899, 1.611, 0.932], [6.494, -1.606, 4.727], [8.483, -1.611, 4.734], [9.172, -0.026, 3.776], [5.789, -0.101, 3.713], [6.486, 3.232, 1.898], [8.477, 3.237, 1.905], [9.162, 4.838, 0.972], [5.797, 4.854, 1.076], [6.549, 1.62, 4.749], [8.723, 1.62, 4.742], [9.165, 3.263, 3.759], [5.794, 3.342, 3.711]]}}, "superlattice_before_relaxing": {"cell_A": [[10.428, 0.0, 0.0], [0.0, 6.456, 0.0], [0.0, 0.0, 22.546]], "symbols": ["Zn", "O", "Zn", "O", "Zn", "O", "Zn", "O", "Zn", "O", "Zn", "O", "Zn", "O", "Zn", "O", "Zn", "O", "Zn", "O", "Zn", "O", "Zn", "O", "Zn", "O", "Zn", "O", "Zn", "O", "Zn", "O", "Zn", "O", "Zn", "O", "Zn", "O", "Zn", "O", "Zn", "O", "Zn", "O", "Zn", "O", "Zn", "O", "Zn", "O", "Zn", "O", "Zn", "O", "Zn", "O", "Zn", "O", "Zn", "O", "Zn", "O", "Zn", "O", "Mg", "O", "Zn", "O", "Zn", "O", "Mg", "O", "Zn", "O", "Zn", "O", "Zn", "O", "Zn", "O", "Zn", "O", "Zn", "O", "Zn", "O", "Zn", "O", "Zn", "O", "Zn", "O", "Cd", "O", "Zn", "O", "Mg", "O", "Zn", "O", "Zn", "O", "Mg", "O", "Zn", "O", "Zn", "O", "Zn", "O", "Zn", "O", "Zn", "O", "Zn", "O", "Zn", "O", "Zn", "O", "Zn", "O", "Zn", "O", "Cd", "O", "Zn", "O"], "positions_A": [[1.293, 0.0, 1.864], [3.269, -0.0, 1.864], [3.9, 1.614, 0.932], [0.662, 1.614, 0.932], [1.293, 4.842, 4.66], [3.269, 4.842, 4.66], [3.9, 6.456, 3.728], [0.662, 0.0, 3.728], [1.293, 3.228, 7.456], [3.269, 3.228, 7.456], [3.9, 4.842, 6.524], [0.662, 4.842, 6.524], [1.293, 1.614, 10.252], [3.269, 1.614, 10.252], [3.9, 3.228, 9.32], [0.662, 3.228, 9.32], [1.293, 3.228, 1.864], [3.269, 3.228, 1.864], [3.9, 4.842, 0.932], [0.662, 4.842, 0.932], [1.293, 1.614, 4.66], [3.269, 1.614, 4.66], [3.9, 3.228, 3.728], [0.662, 3.228, 3.728], [1.293, 0.0, 7.456], [3.269, -0.0, 7.456], [3.9, 1.614, 6.524], [0.662, 1.614, 6.524], [1.293, 4.842, 10.252], [3.269, 4.842, 10.252], [3.9, 6.456, 9.32], [0.662, -0.0, 9.32], [6.507, 0.0, 1.864], [8.483, -0.0, 1.864], [9.114, 1.614, 0.932], [5.876, 1.614, 0.932], [6.507, 4.842, 4.66], [8.483, 4.842, 4.66], [9.114, 6.456, 3.728], [5.876, 0.0, 3.728], [6.507, 3.228, 7.456], [8.483, 3.228, 7.456], [9.114, 4.842, 6.524], [5.876, 4.842, 6.524], [6.507, 1.614, 10.252], [8.483, 1.614, 10.252], [9.114, 3.228, 9.32], [5.876, 3.228, 9.32], [6.507, 3.228, 1.864], [8.483, 3.228, 1.864], [9.114, 4.842, 0.932], [5.876, 4.842, 0.932], [6.507, 1.614, 4.66], [8.483, 1.614, 4.66], [9.114, 3.228, 3.728], [5.876, 3.228, 3.728], [6.507, 0.0, 7.456], [8.483, -0.0, 7.456], [9.114, 1.614, 6.524], [5.876, 1.614, 6.524], [6.507, 4.842, 10.252], [8.483, 4.842, 10.252], [9.114, 6.456, 9.32], [5.876, -0.0, 9.32], [1.27, 0.008, 13.065], [3.225, 0.013, 13.09], [3.905, 1.59, 12.129], [0.633, 1.607, 12.124], [1.291, 4.845, 15.951], [3.259, 4.844, 15.948], [3.843, 6.431, 14.953], [0.718, 6.442, 14.944], [1.293, 3.211, 13.064], [3.26, 3.205, 13.075], [3.835, 4.855, 12.14], [0.704, 4.843, 12.133], [1.279, 1.61, 15.926], [3.276, 1.596, 15.924], [3.831, 3.233, 14.969], [0.709, 3.239, 14.952], [6.511, 0.005, 13.097], [8.502, 6.455, 13.094], [9.086, 1.626, 12.12], [5.899, 1.611, 12.116], [6.494, 4.85, 15.911], [8.483, 4.845, 15.918], [9.172, 6.43, 14.96], [5.789, 6.355, 14.897], [6.486, 3.232, 13.082], [8.477, 3.237, 13.089], [9.162, 4.838, 12.156], [5.797, 4.854, 12.259], [6.549, 1.62, 15.933], [8.723, 1.62, 15.925], [9.165, 3.263, 14.943], [5.794, 3.342, 14.895], [1.27, 3.236, 18.746], [3.225, 3.241, 18.771], [3.905, 4.818, 17.811], [0.633, 4.835, 17.805], [1.291, 1.617, 21.632], [3.259, 1.616, 21.629], [3.843, 3.203, 20.634], [0.718, 3.214, 20.625], [1.293, 6.439, 18.745], [3.26, 6.433, 18.757], [3.835, 1.627, 17.821], [0.704, 1.615, 17.814], [1.279, 4.838, 21.607], [3.276, 4.824, 21.605], [3.831, 0.005, 20.65], [0.709, 0.011, 20.633], [6.511, 3.233, 18.778], [8.502, 3.227, 18.775], [9.086, 4.854, 17.802], [5.899, 4.839, 17.797], [6.494, 1.622, 21.592], [8.483, 1.617, 21.599], [9.172, 3.202, 20.641], [5.789, 3.127, 20.579], [6.486, 0.004, 18.764], [8.477, 0.009, 18.77], [9.162, 1.61, 17.837], [5.797, 1.626, 17.941], [6.549, 4.848, 21.614], [8.723, 4.848, 21.607], [9.165, 0.035, 20.624], [5.794, 0.114, 20.577]]}, "superlattice_after_relaxing": {"cell_A": [[10.428, 0.0, 0.0], [0.0, 6.456, 0.0], [0.0, 0.0, 22.546]], "symbols": ["Zn", "O", "Zn", "O", "Zn", "O", "Zn", "O", "Zn", "O", "Zn", "O", "Zn", "O", "Zn", "O", "Zn", "O", "Zn", "O", "Zn", "O", "Zn", "O", "Zn", "O", "Zn", "O", "Zn", "O", "Zn", "O", "Zn", "O", "Zn", "O", "Zn", "O", "Zn", "O", "Zn", "O", "Zn", "O", "Zn", "O", "Zn", "O", "Zn", "O", "Zn", "O", "Zn", "O", "Zn", "O", "Zn", "O", "Zn", "O", "Zn", "O", "Zn", "O", "Mg", "O", "Zn", "O", "Zn", "O", "Mg", "O", "Zn", "O", "Zn", "O", "Zn", "O", "Zn", "O", "Zn", "O", "Zn", "O", "Zn", "O", "Zn", "O", "Zn", "O", "Zn", "O", "Cd", "O", "Zn", "O", "Mg", "O", "Zn", "O", "Zn", "O", "Mg", "O", "Zn", "O", "Zn", "O", "Zn", "O", "Zn", "O", "Zn", "O", "Zn", "O", "Zn", "O", "Zn", "O", "Zn", "O", "Zn", "O", "Cd", "O", "Zn", "O"], "positions_A": [[1.29, 0.022, 1.861], [3.26, 0.026, 1.87], [3.904, 1.613, 0.902], [0.644, 1.616, 0.898], [1.292, 4.833, 4.662], [3.267, 4.835, 4.665], [3.897, 6.455, 3.734], [0.657, -0.006, 3.726], [1.292, 3.214, 7.471], [3.266, 3.215, 7.478], [3.895, 4.826, 6.535], [0.66, 4.827, 6.53], [1.29, 1.607, 10.285], [3.267, 1.6, 10.283], [3.895, 3.214, 9.347], [0.659, 3.212, 9.337], [1.292, 3.209, 1.86], [3.262, 3.208, 1.867], [3.836, 4.849, 0.934], [0.715, 4.844, 0.922], [1.289, 1.605, 4.669], [3.262, 1.608, 4.677], [3.896, 3.217, 3.731], [0.658, 3.218, 3.725], [1.29, -0.017, 7.475], [3.264, -0.017, 7.473], [3.893, 1.6, 6.543], [0.661, 1.599, 6.536], [1.286, 4.823, 10.277], [3.261, 4.83, 10.275], [3.893, 6.443, 9.34], [0.662, -0.011, 9.343], [6.501, 0.031, 1.915], [8.483, 0.002, 1.855], [9.096, 1.616, 0.901], [5.892, 1.617, 0.907], [6.501, 4.835, 4.673], [8.481, 4.836, 4.663], [9.111, 6.452, 3.73], [5.873, 0.01, 3.773], [6.505, 3.217, 7.474], [8.482, 3.215, 7.471], [9.112, 4.828, 6.532], [5.873, 4.828, 6.54], [6.501, 1.6, 10.271], [8.48, 1.603, 10.282], [9.113, 3.211, 9.336], [5.871, 3.21, 9.332], [6.501, 3.202, 1.916], [8.483, 3.23, 1.855], [9.17, 4.845, 0.956], [5.793, 4.845, 1.139], [6.511, 1.607, 4.712], [8.487, 1.608, 4.672], [9.111, 3.219, 3.73], [5.872, 3.205, 3.774], [6.506, -0.017, 7.472], [8.483, -0.015, 7.474], [9.115, 1.6, 6.541], [5.868, 1.601, 6.561], [6.508, 4.833, 10.237], [8.486, 4.83, 10.27], [9.116, 6.448, 9.34], [5.869, -0.004, 9.328], [1.279, -0.004, 13.064], [3.233, -0.004, 13.088], [3.899, 1.596, 12.154], [0.656, 1.605, 12.151], [1.292, 4.853, 15.938], [3.261, 4.86, 15.935], [3.842, 6.444, 14.948], [0.724, 6.453, 14.939], [1.289, 3.229, 13.064], [3.263, 3.228, 13.069], [3.897, 4.855, 12.144], [0.655, 4.847, 12.144], [1.287, 1.617, 15.92], [3.286, 1.61, 15.91], [3.837, 3.252, 14.959], [0.711, 3.245, 14.954], [6.514, -0.024, 13.049], [8.499, 6.452, 13.099], [9.109, 1.622, 12.148], [5.879, 1.608, 12.139], [6.5, 4.863, 15.891], [8.486, 4.85, 15.912], [9.176, 6.434, 14.953], [5.783, 6.347, 14.851], [6.494, 3.252, 13.033], [8.479, 3.231, 13.101], [9.11, 4.832, 12.134], [5.87, 4.849, 12.082], [6.533, 1.628, 15.881], [8.709, 1.619, 15.92], [9.166, 3.262, 14.948], [5.798, 3.368, 14.848], [1.285, 3.25, 18.727], [3.235, 3.256, 18.755], [3.911, 4.833, 17.793], [0.641, 4.842, 17.794], [1.294, 1.623, 21.588], [3.261, 1.638, 21.591], [3.849, 3.227, 20.613], [0.722, 3.232, 20.6], [1.294, 6.449, 18.724], [3.264, 6.448, 18.739], [3.845, 1.64, 17.81], [0.709, 1.631, 17.805], [1.287, 4.854, 21.582], [3.286, 4.841, 21.585], [3.842, 0.023, 20.627], [0.706, 0.017, 20.61], [6.512, 3.245, 18.759], [8.501, 3.236, 18.756], [9.092, 4.862, 17.79], [5.903, 4.853, 17.777], [6.502, 1.637, 21.569], [8.487, 1.624, 21.567], [9.174, 3.214, 20.618], [5.793, 3.151, 20.568], [6.492, 0.015, 18.752], [8.482, 0.016, 18.755], [9.164, 1.618, 17.824], [5.809, 1.635, 17.91], [6.535, 4.855, 21.658], [8.71, 4.851, 21.591], [9.161, 0.032, 20.609], [5.807, 0.111, 20.572]]}, "run_times": ["r²SCAN+rVV10 relaxation of a strained layer in VASP, 2 runs (4 to 32 atoms): 126 to 1,886 s each on 16 vCPUs (AMD EPYC, Intel Xeon).", "r²SCAN and HSE06 levels of a strained layer in VASP, 2 runs (4 to 32 atoms): 204 to 4,289 s each on 16 vCPUs (AMD EPYC, Intel Xeon).", "r²SCAN levels of a strained layer, without and with spin–orbit coupling, in VASP, 2 runs (4 to 32 atoms): 68 to 1,297 s each on 16 vCPUs (AMD EPYC).", "r²SCAN relaxation of the superlattice in VASP (128 atoms): 2,841 s on 60 vCPUs (AMD EPYC)."]}